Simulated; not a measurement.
{"step": "TaHBr4* → TaBr4* + H*", "face": "Al₃Ta(110)", "about": "Part of a network of reactions for the thermal atomic layer deposition of Al3Ta on itself. The slab was cut from the crystal at rev-vdW-DF2's lattice (a = 3.846, c = 8.550 Å), and is 8.1 Å thick, with its lowest 57% of atoms held and Al outermost. In rev-vdW-DF2 it had the lowest surface energy of 23 endings of 9 low-index faces that aren't polar, each in its smallest cell, at chemical potentials midway between those of the film's equilibria with its two neighbouring solids. In rev-vdW-DF2's tests of this slab with Cl, CO and an adatom, a finer k-mesh than the energies' moved an energy of adsorption by up to 0.01 eV (0.7%), a wider cell (where the site was the same) by 0.01 eV (0.6%), and more held layers by 0.04 eV (2.3%), where the percentages are of those energies' mean size.", "method": "Plane-wave PAW DFT in our DFT code. rev-vdW-DF2 made the structures and vibrations, from starts that learned potentials proposed, and r²SCAN+rVV10, optB88-vdW and RPBE are single points on those structures. optB88-vdW is close kin to rev-vdW-DF2, so their agreement shows little, and RPBE has no dispersion, so it binds large fragments too weakly. A star marks what is adsorbed. Each fragment is alone in its cell on a clean face, where a film that grows is crowded and rough. Energies are electronic, with no zero-point energy unless they say so. The slab is Al66Ta18, with its lowest 48 atoms held, in a cell of 1.40 nm² by 25 Å, with a dipole correction. Its k-mesh is 2×2 shifted for structures and 3×3 for energies, which are extrapolated from a Gaussian smearing of 0.2 eV. Each energy had a search for lower electronic states. rev-vdW-DF2's also tested for a magnet, and the other methods have spin only where it found one. Wavenumbers are with the slab held still, so by the reduced mass the stretch of a bond to one of its atoms is too low, by up to about half where that atom is much the lighter. Reactants and products are each at their lowest found, and apart, from runs that aren't among those timed here. Atoms count as bonded within 1.22 times the sum of their covalent radii plus 0.1 Å, and hollows of different stacking aren't told apart.", "search": "The learned potential PET-MAD began 18 scans and 40 guesses with the bonds half made, and refined the lowest, which it also tried at 24 other places. Another learned potential climbed from 32 copies of the lowest tops. DFT tried 3 of the lowest paths, and a lower one may exist. Moves between sites and conformers are taken to be faster than the step. One calculator jumped between all these structures, which is the likely cause of any warning on its trajectory's energy.", "known_errors": ["Against 15 barriers of small molecules on Ru, Rh, Ir and NiAl, derived from measurements (three are those of functionals that match molecular beams, one of them RPBE), the mean absolute error was 0.41 eV (46% of the mean size) in rev-vdW-DF2, 0.50 (55%) in r²SCAN+rVV10, 0.35 (39%) in optB88-vdW and 0.16 (18%) in RPBE. On average rev-vdW-DF2 put the 7 from the gas 0.56 eV (77%) too low, the 5 splittings on the surface 0.29 eV (31%) too low and the 3 recombinations 0.28 eV (22%) too high. In rev-vdW-DF2, 29 differences between them of over 0.2 eV (0.87 on average) were 58% off, and 86% had the right sign. So rev-vdW-DF2 missed our pass mark (0.2 eV and 25%, with differences under 50% off and 85% right in sign). RPBE met it. Trends between faces are barely tested. No measured case had a halogen, a precursor or a large ligand, or was on Mo or a silicide.", "In all 26 whole reactions that were checked against tabulated enthalpies (of metal halides, carbonyls and RuO₄), all four methods put the way from the gaseous precursor to the film too far uphill, by a mean 1.6 to 1.9 eV a molecule (47% to 57% of the mean size). Their spread doesn't show this error, and how it's shared among the steps is unknown.", "A random 162 steps were searched again on PET-MAD alone, about three times as hard and from another seed. In rev-vdW-DF2 its top was over 0.1 eV lower (about 14% of a typical barrier) in 24, and that much higher in 11. Only 10 of the lower ones were converged saddles that lead to the products, and those were at most 0.5 eV lower.", "As a test of the program alone, VASP made r²SCAN+rVV10 single points on the same structures for 1099 steps of smaller fragments without spin. Its barriers differed from our DFT code's by a mean 0.004 eV (0.6% of their mean size), and by at most 0.03."], "outcome": "The top is a saddle that was converged on DFT's forces, with a negative curvature along its mode. DFT relaxations from its two sides gave the structures before and after it. Those could stop at 0.05 eV/Å, so either may be a shelf and no true minimum.", "top_above_the_reactants_eV": {"rev-vdW-DF2": 0.51, "r²SCAN+rVV10": 0.52, "optB88-vdW": 0.52, "RPBE": 0.61, "range": "0.10 eV, 19% of their mean size (0.01 eV without RPBE)"}, "reaction_energy_eV": {"rev-vdW-DF2": 0.02, "r²SCAN+rVV10": 0.04, "optB88-vdW": 0.03, "RPBE": 0.06, "range": "0.04 eV, of values near zero (0.02 eV without RPBE)", "signs": "too near zero to tell"}, "rates": {"about": "By transition-state theory, at kT/h over the highest in free energy of the top and the two sides, with no tunnelling, diffusion or count of equivalent paths. Where two fragments meet, a constant is per site, and is to be multiplied by both coverages. The adsorbate's atoms vibrate harmonically on a rigid slab, with imaginary modes and those under 50 cm⁻¹ raised to that, which understates the entropy of what is loosely bound.", "°C": [200, 300, 400], "forward": {"rev-vdW-DF2_zero_point_change_to_the_top_eV": -0.05, "rev-vdW-DF2_prefactor_over_the_top_at_300_°C_per_s": "4.2e+12", "log10_rate_constant_per_s": {"rev-vdW-DF2": [7.7, 8.6, 9.2], "r²SCAN+rVV10": [7.5, 8.5, 9.1], "optB88-vdW": [7.5, 8.5, 9.1], "RPBE": [6.6, 7.7, 8.4], "range": [1.1, 0.9, 0.8], "range_without_RPBE": [0.2, 0.1, 0.1]}}, "backward": {"rev-vdW-DF2_zero_point_change_to_the_top_eV": 0.01, "rev-vdW-DF2_prefactor_over_the_top_at_300_°C_per_s": "6.5e+12", "log10_rate_constant_per_s": {"rev-vdW-DF2": [7.5, 8.4, 9.1], "r²SCAN+rVV10": [7.6, 8.5, 9.2], "optB88-vdW": [7.4, 8.4, 9.1], "RPBE": [6.9, 7.9, 8.7], "range": [0.7, 0.6, 0.5], "range_without_RPBE": [0.2, 0.1, 0.1]}}}, "in_rev-vdW-DF2": {"apart": {"TaHBr4*": "Ta to 4 Al and 1 Ta; Br to 2 Al; Br to 1 Al (×2); H to 1 Al", "TaBr4*": "Ta to 4 Al and 1 Ta; Br to 1 Al (×4)", "H*": "H to 2 Al"}, "along_the_path": {"before": {"eV_against_the_top_on_the_structures_mesh": -0.4, "parting_Ta1–H6_Å": 1.81, "bonded": "Ta to 4 Al and 1 Ta; Br to 1 Al (×3); H to 1 Al"}, "top": {"eV_against_the_top_on_the_structures_mesh": 0.0, "parting_Ta1–H6_Å": 2.44, "bonded": "Ta to 4 Al and 1 Ta; Br to 1 Al (×4); H to 2 Al"}, "after": {"eV_against_the_top_on_the_structures_mesh": -0.33, "parting_Ta1–H6_Å": 3.41, "bonded": "Ta to 4 Al and 1 Ta; Br to 1 Al (×4); H to 2 Al"}}, "at_the_top": {"bonds_to_the_slab_Å": {"Ta1–Ta(s)": [2.73], "Ta1–Al(s)": [2.99, 3.0, 3.1, 3.1], "Br2–Al(s)": [2.52], "Br3–Al(s)": [2.51], "Br4–Al(s)": [2.71], "Br5–Al(s)": [2.71], "H6–Al(s)": [1.75, 1.76]}, "own_bonds_Å": {"Ta1–Br2": 2.68, "Ta1–Br3": 2.69, "Ta1–Br4": 2.62, "Ta1–Br5": 2.62}, "bader_charge_e": -2.26, "bader_charges_e": {"Ta1": 1.11, "Br2": -0.66, "Br3": -0.66, "Br4": -0.61, "Br5": -0.61, "H6": -0.83}, "work_function_eV": {"clean": 4.01, "with_it": 4.3}, "d_band_centre_of_the_bonded_atoms_when_clean_eV": 0.47, "largest_move_of_a_slab_atom_Å": 0.15, "wavenumbers_cm-1": "585i 23 38 42 67 71 90 108 116 119 121 134 142 174 185 191 1173 1383", "structure_Å": "Ta1 0.00 0.00 1.62; Br2 -1.68 -1.88 2.53; Br3 1.66 -1.90 2.54; Br4 1.93 1.43 2.65; Br5 -1.92 1.45 2.65; H6 0.01 2.38 1.07; Ta(s) 0.00 -0.10 -1.11; Al(s) 1.41 -2.29 0.07; Al(s) -1.43 2.13 0.08; Al(s) -1.40 -2.28 0.07; Al(s) 1.43 2.13 0.08"}}, "run_times": ["a search for a fragment's poses with the learned potential PET-MAD (90 atoms): 534 s on 16 vCPUs (AMD EPYC).", "a search for a step's saddles with the learned potential PET-MAD (90 atoms): 851 s on 16 vCPUs (AMD EPYC).", "rev-vdW-DF2 search for a saddle and its ends in our DFT code, with the learned potential PET-MAD choosing the steps, 2 runs (90 atoms): 405 to 2,541 s each on 16 vCPUs (AMD EPYC).", "rev-vdW-DF2 relaxation of a slab in our DFT code (84 atoms): 35 s on 16 vCPUs (AMD EPYC).", "rev-vdW-DF2 single point on a slab in our DFT code, with a search for lower electronic states, 3 runs (84 to 90 atoms): 18 to 412 s each on 16 vCPUs (AMD EPYC).", "r²SCAN+rVV10 single point on a slab in our DFT code, with a search for lower electronic states, 2 runs (84 to 90 atoms): 126 to 373 s each on 16 vCPUs (AMD EPYC, Intel Xeon).", "optB88-vdW single point on a slab in our DFT code, with a search for lower electronic states, 2 runs (84 to 90 atoms): 29 to 61 s each on 16 vCPUs (AMD EPYC).", "RPBE single point on a slab in our DFT code, with a search for lower electronic states, 2 runs (84 to 90 atoms): 28 to 38 s each on 16 vCPUs (AMD EPYC).", "searches for saddles and their ends with a learned potential, and not DFT (90 atoms): 20 s on one shared H100.", "rev-vdW-DF2 force constants of an adsorbate by finite differences in our DFT code (90 atoms): 442 s on 16 vCPUs (AMD EPYC)."]}